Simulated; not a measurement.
{"formula": "Er2Au5F21", "space_group": "P-1", "property": "orbital make-up of the electronic states", "method": {"name": "r²SCAN, with Löwdin's projections of the states", "program": "our DFT code", "known_error": "In our tests on 61 crystals, our DFT code and VASP agreed within 0.05 eV on a centre and 1 point on a share nine times in ten, but another choice of orbitals often changes a share by 10 to 60% of itself, and typically moves a centre by 0.1 eV, or by 0.3 for an early metal's d and 0.7 for a metal's p."}, "notes": ["Our DFT code projects the states on free atoms' orbitals, made orthogonal by Löwdin's method, and our own script averages over energy, so counts and shares are approximate.", "A shell's centre is the mean energy of the middle 80% of its filled states, over all its element's atoms, and its marks are the means around their 10% and 90% points. Its count includes its share of the bonds, so a formally empty shell has one too.", "What a shell has below the lowest energy that is counted, as in the 2s bands of N, O and F, is left out, so its count can be short.", "Energies are from the valence-band top, and states are counted down to −12 eV. A shell may have gaps between its marks, so its centre is a mean and needn't be a level. Weight in a distant band can pull a mark far out, and the centre too.", "The shares of the highest filled and the lowest empty state are means over any states that are degenerate with them. Those within 0.3 eV can differ, since a flatter band nearby can outweigh that state.", "The rest of the states lies in shells that aren't named, such as most elements' outer s, or in no orbital, as between the atoms. Most metals' empty p shells aren't projected on, so their neighbours' counts and shares take in part of that weight.", "The d shell of Er is wide enough to take in part of the neighbours' states, so its weight in the filled states can be too high.", "These states are calculated without spin–orbit coupling, which would split Au 5d.", "The remaining notes are on the crystal's structure and ground state.", "Er is calculated as trivalent, with its 4f electrons held in the core, so their moment and levels are left out. Its PAW file is pslibrary's, regenerated with an added f projector that was set by agreement with VASP.", "The gap in r²SCAN is usually too narrow, but the 4f levels that are left out, above all Pr's and Tb's, can really lie inside a wide gap, and make the real one narrower still.", "With spin–orbit coupling a gap in r²SCAN is usually too narrow, so it needn't be nearer the real one than the gap without.", "The ground state's values with spin–orbit coupling are our DFT code's without it, plus the changes that VASP finds in r²SCAN, since our DFT code can't add it with our PAW files that hold 4f electrons in the core."], "caution": "The crystal's structure or ground state is in some doubt; see the notes after the results.", "values": {"filled_shells": {"Er 5d": {"electrons_per_atom": 0.9, "centre_eV": -3.89, "lower_mark_eV": -6.2, "upper_mark_eV": -1.7}, "Au 5d": {"electrons_per_atom": 8.6, "centre_eV": -2.74, "lower_mark_eV": -6.0, "upper_mark_eV": -0.3}, "F 2p": {"electrons_per_atom": 5.5, "centre_eV": -2.88, "lower_mark_eV": -5.5, "upper_mark_eV": -0.6}}, "shares_within_0.3_eV_of_the_valence_band_top_percent": {"F 2p": 58, "Au 5d": 41, "the rest": 2}, "shares_within_0.3_eV_of_the_conduction_band_bottom_percent": {"Au 5d": 51, "F 2p": 42, "Er 5d": 2, "the rest": 6}, "shares_of_the_highest_filled_state_percent": {"F 2p": 58, "Au 5d": 40, "the rest": 2}, "shares_of_the_lowest_empty_state_percent": {"Au 5d": 51, "F 2p": 40, "Er 5d": 2, "the rest": 7}}, "structure": {"cell": {"a": 7.8, "b": 8.969, "c": 11.773, "alpha": 89.11, "beta": 87.16, "gamma": 87.37}, "sites": [["Er", "2i", 0.1641, 0.183, 0.9969], ["Er", "2i", 0.1763, 0.3134, 0.4948], ["Au", "2i", 0.058, 0.507, 0.7881], ["Au", "2i", 0.0609, 0.9808, 0.7004], ["Au", "2i", 0.3167, 0.7199, 0.4049], ["Au", "2i", 0.3369, 0.7769, 0.0938], ["Au", "2i", 0.477, 0.7485, 0.7607], ["F", "1a", 0, 0, 0], ["F", "1g", 0, 0.5, 0.5], ["F", "2i", 0.0047, 0.1449, 0.4214], ["F", "2i", 0.0711, 0.3967, 0.0876], ["F", "2i", 0.082, 0.1237, 0.1878], ["F", "2i", 0.0735, 0.7235, 0.3747], ["F", "2i", 0.0954, 0.3861, 0.3106], ["F", "2i", 0.0984, 0.7322, 0.0727], ["F", "2i", 0.1443, 0.1111, 0.812], ["F", "2i", 0.201, 0.4135, 0.6679], ["F", "2i", 0.2052, 0.3965, 0.8904], ["F", "2i", 0.2041, 0.0859, 0.5903], ["F", "2i", 0.29, 0.7154, 0.8672], ["F", "2i", 0.3194, 0.7411, 0.6427], ["F", "2i", 0.3242, 0.9705, 0.0156], ["F", "2i", 0.3355, 0.5063, 0.4446], ["F", "2i", 0.3068, 0.9232, 0.3578], ["F", "2i", 0.3417, 0.2111, 0.3539], ["F", "2i", 0.3577, 0.5914, 0.1745], ["F", "2i", 0.3728, 0.2448, 0.1109], ["F", "2i", 0.4262, 0.1843, 0.8837], ["F", "2i", 0.4428, 0.2687, 0.5647]], "relaxed_in": "r²SCAN", "starting_structure": "a measured one from the Crystallography Open Database"}, "ground_state": {"method": "r²SCAN", "program": "our DFT code", "energy_above_hull_meV_per_atom": 0, "magnetic_order_without_4f_moments": "none"}, "notes_on_the_results": {"notes": ["The remaining notes are on the crystal's structure and ground state.", "The ground state's band edges weren't searched for again with spin–orbit coupling, so its gap with that may be too wide."]}, "run_times": {"this_property": ["Our DFT code, r²SCAN single point with density of states (56 atoms, 36 k-points, 245-point k-mesh for the density of states): 8.9 min on 16 vCPUs (AMD EPYC)."]}}